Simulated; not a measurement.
{"formula": "BaYCuCoO5", "space_group": "P4/nmm", "property": "Bader charges", "method": {"name": "r²SCAN+U (U = 3 eV on Cu and 2.3 eV on Co), with Bader's analysis of the density", "program": "our DFT code", "known_error": "In our tests on over 100 crystals, our DFT code's and VASP's mean charges of an element differed by 0.01 e in the median, and by about 0.3 e at most, in perchlorates, where our DFT code's match a calculation with all the electrons."}, "notes": ["Sites are numbered by element in the order of the structure's list, and are given only where an element's atoms differ by 0.05 e or more.", "A Bader charge is not an oxidation state: in a salt it's usually smaller, and in an alloy it also counts how the atoms share the space.", "Our own script averages the atoms' charges, and gives any maximum of the density on a bond between two like atoms of a non-metal or metalloid to those atoms.", "The remaining notes are on the crystal's structure and ground state.", "In our tests on ten oxides and oxychlorides of divalent Cu, the gap in r²SCAN with a U missed measured ones by 0.4 eV on average, and was from 1.0 too narrow to 0.4 too wide.", "r²SCAN+U can choose the wrong magnetic order, or give one to a crystal that really has none.", "Where Cu is beyond divalent, the gap and the moments can be false: r²SCAN with a U gave both to LaCuO₃, whose films are paramagnetic metals (Wang et al., arXiv:2504.07369, 2025)."], "structure": {"origin_choice": 2, "cell": {"a": 5.487, "c": 7.543}, "sites": [["Ba", "2a", 0.75, 0.25, 0], ["Y", "2b", 0.75, 0.25, 0.5], ["Cu", "2c", 0.25, 0.25, 0.286], ["Co", "2c", 0.25, 0.25, 0.7497], ["O", "2c", 0.25, 0.25, 0.9868], ["O", "8j", 0.0022, 0.0022, 0.6865]], "relaxed_in": "r²SCAN+U (U = 3 eV on Cu and 2.3 eV on Co)", "starting_structure": "a calculated one from the Alexandria database"}, "values": {"mean_charges_e": {"Ba": 1.58, "Y": 2.25, "Cu": 1.11, "Co": 1.58, "O": -1.3}, "charges_of_unlike_sites_e": {"O1": -1.24, "O2": -1.32}, "mean_basin_volumes_Å3": {"Ba": 21.7, "Y": 11.9, "Cu": 9.9, "Co": 8.4, "O": 12.3}}, "ground_state": {"method": "r²SCAN+U", "program": "our DFT code", "energy_above_hull_meV_per_atom": 5, "magnetic_order": "antiferromagnetic"}, "run_times": {"this_property": ["Our DFT code, r²SCAN+U single point with Bader charges (36 atoms, 100 k-points, spin-polarised): 43 s on 16 vCPUs (AMD EPYC)."]}}